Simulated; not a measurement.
{"formula": "Ba2Sc2O5", "space_group": "Pnma", "property": "orbital make-up of the electronic states", "method": {"name": "r²SCAN, with Löwdin's projections of the states", "program": "our DFT code", "known_error": "In our tests on 61 crystals, our DFT code and VASP agreed within 0.05 eV on a centre and 1 point on a share nine times in ten, but another choice of orbitals often changes a share by 10 to 60% of itself, and typically moves a centre by 0.1 eV, or by 0.3 for an early metal's d and 0.7 for a metal's p."}, "notes": ["Our DFT code projects the states on free atoms' orbitals, made orthogonal by Löwdin's method, and our own script averages over energy, so counts and shares are approximate.", "A shell's centre is the mean energy of the middle 80% of its filled states, over all its element's atoms, and its marks are the means around their 10% and 90% points. Its count includes its share of the bonds, so a formally empty shell has one too.", "What a shell has below the lowest energy that is counted, as in the 2s bands of N, O and F, is left out, so its count can be short.", "Energies are from the valence-band top, and states are counted down to −12 eV, or −17 for Ba 5p. A shell may have gaps between its marks, so its centre is a mean and needn't be a level. Weight in a distant band can pull a mark far out, and the centre too.", "The shares of the highest filled and the lowest empty state are means over any states that are degenerate with them. Those within 0.3 eV can differ, since a flatter band nearby can outweigh that state.", "The empty d shell of Ba is projected on for the shares, and not for the counts.", "The d shells of Ba and Sc are wide enough to take in part of the neighbours' states, so their weight in the filled states can be too high.", "These states are calculated without spin–orbit coupling, which would split Ba 5p.", "The remaining notes are on the crystal's structure and ground state.", "The gap in r²SCAN is typically 20 to 30% too narrow, by our tests."], "caution": "Some of these results are doubtful; see the notes after them.", "structure": {"cell": {"a": 5.934, "b": 16.324, "c": 6.063}, "sites": [["Ba", "8d", 0.0025, 0.109, 0.4863], ["Sc", "4a", 0, 0, 0], ["Sc", "4c", 0.0307, 0.25, 0.9324], ["O", "4c", 0.3506, 0.25, 0.8426], ["O", "8d", 0.0094, 0.6372, 0.9509], ["O", "8d", 0.2481, 0.0076, 0.7478]], "relaxed_in": "r²SCAN", "starting_structure": "a calculated one from the Alexandria database"}, "values": {"filled_shells": {"Ba 5p": {"electrons_per_atom": 5.9, "centre_eV": -10.5, "lower_mark_eV": -11.0, "upper_mark_eV": -9.4}, "Sc 3d": {"electrons_per_atom": 1.3, "centre_eV": -2.1, "lower_mark_eV": -3.5, "upper_mark_eV": -1.1}, "O 2p": {"electrons_per_atom": 5.2, "centre_eV": -1.6, "lower_mark_eV": -2.8, "upper_mark_eV": -0.4}}, "shares_within_0.3_eV_of_the_valence_band_top_percent": {"O 2p": 93, "Ba 5d": 2, "Sc 3d": 2, "the rest": 3}, "shares_within_0.3_eV_of_the_conduction_band_bottom_percent": {"Ba 5d": 23, "Sc 3d": 21, "O 2p": 9, "the rest": 47}, "shares_of_the_highest_filled_state_percent": {"O 2p": 96, "Ba 5d": 1, "the rest": 3}, "shares_of_the_lowest_empty_state_percent": {"Ba 5d": 22, "Sc 3d": 20, "O 2p": 7, "the rest": 51}}, "ground_state": {"method": "r²SCAN", "program": "our DFT code", "energy_above_hull_meV_per_atom": 33, "magnetic_order": "none"}, "notes_on_the_results": {"notes": ["The highest energy at which Ba 5p holds most of the states is −10.19 eV, and the next band begins 6.95 eV above that.", "The rest of the states lies in shells that aren't named, such as most elements' outer s, or in no orbital, as between the atoms. At the conduction-band bottom it is so large that the named shells are a poor description. Most metals' empty p shells aren't projected on, so their neighbours' counts and shares take in part of that weight.", "The remaining notes are on the crystal's structure and ground state.", "Another structure of this formula, one from the Materials Project in space group Pbam, lies 15 meV per atom below the crystal."]}, "run_times": {"this_property": ["Our DFT code, r²SCAN single point with density of states, 2 runs (36 atoms, 60 k-points, 360-point k-mesh for the density of states): 86 to 88 s each on 16 vCPUs (AMD EPYC).", "Of these, the runs added for the analysis of the shells (methods run: r²SCAN) used 23 vCPU-minutes.", "Of these, the runs added for the analysis of the band edges (methods run: r²SCAN) used 23 vCPU-minutes.", "A calculation may also rest on runs that weren't added for it."]}}